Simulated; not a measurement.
{"formula": "Li4Co3V(PO4)4", "space_group": "Pm", "property": "orbital make-up of the electronic states", "method": {"name": "r²SCAN+U (U = 2.3 eV on Co and 1 eV on V), with Löwdin's projections of the states", "program": "our DFT code", "known_error": "In our tests on eleven compounds of Cr to Ni, VASP's U, which acts on other orbitals than our DFT code's, gave the d states 1 to 9 points more of the valence edge, in one made the lowest empty state another band's, and moved the d states' centre up by up to 0.4 eV and the anion's p down by up to 0.6 in the five where those were compared, while another choice of orbitals often changes a share by 10 to 60% of itself."}, "notes": ["Our DFT code projects the states on free atoms' orbitals, made orthogonal by Löwdin's method, and our own script averages over energy, so counts and shares are approximate.", "A shell's centre is the mean energy of the middle 80% of its filled states, over all its element's atoms, and its marks are the means around their 10% and 90% points. Its count includes its share of the bonds, so a formally empty shell has one too.", "What a shell has below the lowest energy that is counted, as in the 2s bands of N, O and F, is left out, so its count can be short.", "Energies are from the valence-band top, and states are counted down to −12 eV. A shell may have gaps between its marks, so its centre is a mean and needn't be a level. Weight in a distant band can pull a mark far out, and the centre too.", "The U lowers the filled states of the shell that it acts on and raises the empty ones, so these figures depend on its size.", "The shares of the highest filled and the lowest empty state are means over any states that are degenerate with them. Those within 0.3 eV can differ, since a flatter band nearby can outweigh that state.", "The rest of the states lies in shells that aren't named, such as most elements' outer s, or in no orbital, as between the atoms. Most metals' empty p shells aren't projected on, so their neighbours' counts and shares take in part of that weight.", "The remaining notes are on the crystal's structure and ground state.", "In our tests on oxides, the gap in r²SCAN with a U missed measured ones by 0.5 eV on average, and was about as often too wide as too narrow.", "r²SCAN+U can choose the wrong magnetic order, or give one to a crystal that really has none."], "caution": "The crystal's structure or ground state is in some doubt; see the notes after the results.", "values": {"filled_shells": {"Co 3d": {"electrons_per_atom": 7.2, "centre_eV": -4.6, "lower_mark_eV": -7.4, "upper_mark_eV": -2.5}, "V 3d": {"electrons_per_atom": 3.5, "centre_eV": -0.86, "lower_mark_eV": -6.1, "upper_mark_eV": -0.1}, "P 3p": {"electrons_per_atom": 1.1, "centre_eV": -8.18, "lower_mark_eV": -9.0, "upper_mark_eV": -5.7}, "O 2p": {"electrons_per_atom": 5.1, "centre_eV": -5.94, "lower_mark_eV": -9.1, "upper_mark_eV": -3.6}}, "shares_within_0.3_eV_of_the_valence_band_top_percent": {"V 3d": 89, "O 2p": 8, "Co 3d": 1, "the rest": 1}, "shares_within_0.3_eV_of_the_conduction_band_bottom_percent": {"Co 3d": 94, "O 2p": 3, "the rest": 2}, "shares_of_the_highest_filled_state_percent": {"V 3d": 87, "O 2p": 11, "Co 3d": 1, "the rest": 1}, "shares_of_the_lowest_empty_state_percent": {"Co 3d": 94, "O 2p": 2, "V 3d": 1, "the rest": 2}}, "structure": {"cell": {"a": 4.705, "b": 5.947, "c": 10.218, "beta": 90.05}, "sites": [["Li", "2c", 0, 0.2487, 0], ["Li", "2c", 0.5044, 0.2519, 0.4949], ["Co", "1a", 0.5227, 0, 0.7754], ["Co", "1a", 0.9813, 0, 0.2765], ["Co", "1b", 0.4811, 0.5, 0.215], ["V", "1b", 0.0209, 0.5, 0.7204], ["P", "1a", 0.0937, 0, 0.5877], ["P", "1a", 0.418, 0, 0.0901], ["P", "1b", 0.5856, 0.5, 0.9033], ["P", "1b", 0.9194, 0.5, 0.3995], ["O", "1a", 0.2123, 0, 0.447], ["O", "1a", 0.2953, 0, 0.95], ["O", "1a", 0.7415, 0, 0.0937], ["O", "1a", 0.7706, 0, 0.5938], ["O", "1b", 0.2427, 0.5, 0.3955], ["O", "1b", 0.2622, 0.5, 0.9021], ["O", "1b", 0.7109, 0.5, 0.0426], ["O", "1b", 0.7971, 0.5, 0.5393], ["O", "2c", 0.2344, 0.2048, 0.6574], ["O", "2c", 0.2806, 0.2053, 0.1609], ["O", "2c", 0.7211, 0.294, 0.8318], ["O", "2c", 0.7813, 0.2947, 0.3284]], "relaxed_in": "r²SCAN+U (U = 2.3 eV on Co and 1 eV on V)", "starting_structure": "a calculated one from the Materials Project"}, "ground_state": {"method": "r²SCAN+U", "program": "our DFT code", "energy_above_hull_meV_per_atom": 12, "magnetic_order": "ferrimagnetic"}, "notes_on_the_results": {"notes": ["The remaining notes are on the crystal's structure and ground state.", "The lowest calculated mixture of competing phases rests on the fitted energy of Co, with which that metal's compounds are usually off by 0.1 eV for each of its atoms, and seldom by over 0.3. Alloys and other metal-rich compounds of Co are left out in r²SCAN+U, and one of them might lower the mixture.", "The electrons with a U may settle in several states, and this is the lowest that a search found in this cell."]}, "run_times": {"this_property": ["Our DFT code, r²SCAN+U single point with density of states (28 atoms, 90 k-points, 720-point k-mesh for the density of states, spin-polarised): 2.9 min on 16 vCPUs (AMD EPYC)."]}}